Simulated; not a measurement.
{"fragment": "CHCHC", "formula": "C3H2", "covered_by": "Si*, 14 in the cell, or 14.4 a nm²", "face": "CsCl-type RuSi(110)", "about": "Part of a network of reactions for the thermal atomic layer deposition of RuSi on itself. The slab was cut from the crystal at rev-vdW-DF2's lattice (a = 2.931 Å), and is 6.3 Å thick, with its lowest 50% of atoms held and Ru and Si outermost. In rev-vdW-DF2 it had the lowest surface energy of 8 endings of 5 low-index faces that aren't polar, each in its smallest cell, at chemical potentials midway between those of the film's equilibria with its two neighbouring solids. In rev-vdW-DF2's tests of this slab with Cl, CO and an adatom, a finer k-mesh than the energies' moved an energy of adsorption by up to 0.03 eV (1.5%), a wider cell (where the site was the same) by 0.02 eV (1.1%), and more held layers by 0.04 eV (2.2%), where the percentages are of those energies' mean size. The film is taken to be this form of the crystal, though it may grow in another, or be amorphous.", "method": "Plane-wave PAW DFT in our DFT code. rev-vdW-DF2 made the structures and vibrations, from starts that learned potentials proposed, and r²SCAN+rVV10, optB88-vdW and RPBE are single points on those structures. optB88-vdW is close kin to rev-vdW-DF2, so their agreement shows little. RPBE has no dispersion, so it binds large fragments too weakly, to the slab and to each other. A star marks what is adsorbed. Energies are electronic, with no zero-point energy unless they say so. PET-MAD ran with D3 dispersion. The slab is Ru32Si32, with its lowest 32 atoms held, in a cell of 0.97 nm² by 25 Å, with a dipole correction. Its k-mesh is 2×2 shifted for structures and 3×3 for energies, which are extrapolated from a Gaussian smearing of 0.2 eV. Each energy had a search for lower electronic states. rev-vdW-DF2's also tested for a magnet, and the other methods have spin only where it found one. In a bond or a structure the slab's atoms are marked (s) and the layer's (l), and z is from the slab's highest atom under the layer alone. Atoms count as bonded within 1.22 times the sum of their covalent radii plus 0.1 Å, and hollows of different stacking aren't told apart. Wavenumbers are with the slab held still, so by the reduced mass the stretch of a bond to one of its atoms is too low, by up to about half where that atom is much the lighter. The layer is held still too, so the stretch of a heavy atom's bond to one of its light atoms can be several times too low. The layer serves as the surface. Its atoms stay near their places in the lowest arrangement found in which all touch the slab, and none of the slab's moves by over about 1.8 Å. Each energy is taken against that layer alone. Whatever the equation names is added to the whole layer. Whether such a layer would form, or last at a process's temperature, isn't tested here.", "the_layer_alone_in_rev-vdW-DF2": {"copies_by_their_bonds": {"Si to 1 Ru and 1 Si": 10, "Si to 2 Ru and 1 Si": 4}, "contacts_of_bonding_length_between_copies": {"Si–Si": 22}}, "known_errors": ["Against 9 binding energies of H, O and small molecules on Ru, Rh and Ir, derived from measurements, the mean absolute error was 0.33 eV (29% of the mean size) in rev-vdW-DF2, 0.49 (43%) in r²SCAN+rVV10, 0.33 (29%) in optB88-vdW and 0.29 (25%) in RPBE. In rev-vdW-DF2, all of them were too strong. RPBE's error is mostly that of NH₃ and two alkanes, which it binds too weakly or not at all. In rev-vdW-DF2, 7 differences between them of over 0.2 eV (0.61 on average) were 25% off, and 100% had the right sign. So rev-vdW-DF2 missed our pass mark (0.2 eV and 25%, with differences under 50% off and 85% right in sign). Trends between faces are barely tested. No measured case had a halogen, a precursor or a large ligand, or was on Mo or a compound.", "That check is of clean faces. Among spectators only two values were checked, water's binding among O on Ru and CO's barrier to burning among O on Rh (with 0.44 of a layer, against the measured 0.5), and the mean absolute error was 0.18 eV (20% of the mean size) in rev-vdW-DF2, 0.33 (37%) in r²SCAN+rVV10, 0.18 (21%) in optB88-vdW and 0.27 (30%) in RPBE. These are too few for a pass.", "A lower arrangement may exist. A fragment that is no step's reactant has seldom had such a start.", "Of 161 random states and tops on covered faces, a search twice as long from another seed found one lower by over 0.1 eV for 29 (18%), by 1.12 eV at most, and only a higher one for 25. It found one for 1 of the 2 that had none.", "In 14 random cases with no spin in the narrower cells, VASP's r²SCAN+rVV10 gave the saddles' heights over their two ends within 0.008 eV of this program's on average (1.0% of their mean size), and 0.04 eV at worst."], "search": "The learned potential PET-MAD relaxed 112 starts, and then 64 changes to the lowest. Another learned potential relaxed the lowest again, with more starts. DFT relaxed 5 of the proposed structures.", "reaction": "3 CH4(g) → CHCHC* + 5 H2(g)", "its_energy_eV": {"covered": {"rev-vdW-DF2": 3.57, "r²SCAN+rVV10": 3.9, "optB88-vdW": 3.43, "RPBE": 4.62, "range": "1.19 eV, 31% of their mean size (0.47 eV without RPBE)", "signs": "agree"}, "clean": {"rev-vdW-DF2": 3.82, "r²SCAN+rVV10": 4.27, "optB88-vdW": 3.79, "RPBE": 4.93}}, "rise_from_the_clean_face_eV": {"rev-vdW-DF2": -0.25, "r²SCAN+rVV10": -0.37, "optB88-vdW": -0.36, "RPBE": -0.31, "range": "0.12 eV, 37% of their mean size (0.12 eV without RPBE)", "signs": "agree"}, "in_rev-vdW-DF2": {"bonded": "C to 2 Si (×2)", "bonded_on_the_clean_face": "C to 2 Ru and 1 Si; C to 1 Ru; C to 1 Ru and 1 Si", "bonds_to_the_slab_Å": {"C1–Si(l)": [1.85, 1.85], "C4–Si(l)": [1.92, 1.97]}, "own_bonds_Å": {"C1–C2": 1.35, "C2–H3": 1.1, "C2–C4": 1.49, "C4–H5": 1.1}, "bader_charge_e": -2.62, "bader_charges_e": {"C1": -1.46, "C2": -0.01, "H3": 0.03, "C4": -1.21, "H5": 0.04}, "work_function_eV": {"the_layer_alone": 4.31, "with_it": 4.12}, "wavenumbers_cm-1": "265 316 423 475 515 552 716 824 876 1000 1149 1252 1507 2948 2968", "structure_Å": "C1 0.00 0.00 3.32; C2 -0.63 1.02 3.95; H3 -1.36 0.81 4.75; C4 -0.58 2.42 3.46; H5 -0.74 3.19 4.24; Si(l) -0.50 -1.60 2.55; Si(l) 1.08 0.26 1.84; Si(l) 0.80 2.99 2.25; Si(l) -2.16 2.49 2.29"}, "run_times": ["a search for a fragment's layers with the learned potential PET-MAD (84 atoms): 1,604 s on 16 vCPUs (AMD EPYC).", "anneals by molecular dynamics, and relaxations with a learned potential, and not DFT (78 atoms): 102 s on one shared H100.", "relaxations with a learned potential, and not DFT, 2 runs (78 to 83 atoms): 2 to 25 s each on one shared H100.", "rev-vdW-DF2 relaxation of a slab in our DFT code, 10 runs (78 to 83 atoms): 53 to 255 s each on 16 vCPUs (AMD EPYC, Intel Xeon).", "rev-vdW-DF2 single point on a slab in our DFT code, with a search for lower electronic states, 4 runs (78 to 83 atoms): 32 to 235 s each on 16 vCPUs (AMD EPYC, Intel Xeon).", "a search for a fragment's poses with the learned potential PET-MAD (83 atoms): 1,300 s on 16 vCPUs (Intel Xeon).", "r²SCAN+rVV10 single point on a slab in our DFT code, with a search for lower electronic states, 2 runs (78 to 83 atoms): 114 to 174 s each on 16 vCPUs (AMD EPYC).", "optB88-vdW single point on a slab in our DFT code, with a search for lower electronic states, 2 runs (78 to 83 atoms): 37 to 105 s each on 16 vCPUs (AMD EPYC, Intel Xeon).", "RPBE single point on a slab in our DFT code, with a search for lower electronic states, 2 runs (78 to 83 atoms): 26 to 28 s each on 16 vCPUs (AMD EPYC).", "rev-vdW-DF2 force constants of an adsorbate by finite differences in our DFT code (83 atoms): 357 s on 16 vCPUs (AMD EPYC)."]}